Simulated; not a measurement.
{"formula": "BeO", "space_group": "P6_3mc", "property": "second-order optical susceptibility", "method": {"name": "r²SCAN perturbation theory to third order, for the electrons at low frequency with the ions held", "program": "The DFT code for the response and 0.2.0 for the crystal's structure, with our own scripts for the figures over directions", "known_error": "In our tests on 17 crystals with gaps over 1.5 eV in r²SCAN, a main entry was typically 15% from the one measured with infrared light and at worst 3 times it, in NaNO₂, and small entries were far rougher."}, "notes": ["The response has local fields but no excitons, and keeps r²SCAN's own gap, which is about 8.6 eV on its k-mesh, though a mesh can miss the band edges.", "d is half of χ⁽²⁾, in Voigt's notation with x along a and z along c. Symmetry, and Kleinman's at low frequency, gives the entries that aren't listed, and all change sign in the inverted crystal.", "A powder's d is Kurtz and Perry's root mean square over orientations, which ignores phase matching. The largest d is a size, without its sign.", "Miller's ratio is the powder's d over the cube of the mean linear susceptibility.", "The remaining notes are on the crystal's structure and ground state.", "The gap in r²SCAN is typically 20 to 30% too narrow, by our tests."], "values": {"powder_d_pm_per_V": 0.19, "largest_d_with_pump_and_harmonic_polarised_alike_pm_per_V": 0.24, "light_polarised_for_that_d": "at θ = 32° from z, at any φ", "d_pm_per_V": {"d33": -0.22, "d31": -0.14}, "refractive_indices_for_light_polarised": {"across c": 1.715, "along c": 1.731}, "miller_ratio_pm_per_V": 0.025}, "measured": ["Measured: refractive index 1.709 (bromellite, in the basal plane, electronic long-wavelength limit, extrapolated from dispersion).", "Measured: refractive index 1.7204 (at 1064 nm, along c).", "Measured: refractive index 1.717 (single crystal, in the basal plane, typical value).", "Measured: refractive index 1.7342 (hexagonal, single crystal, at 589 nm, along c, 298 K).", "Measured: refractive index 1.733 (bromellite (β, hexagonal), at 589 nm, along c)."], "structure": {"cell": {"a": 2.69, "c": 4.37}, "sites": [["Be", "2b", "1/3", "2/3", 0], ["O", "2b", "1/3", "2/3", 0.3777]], "relaxed_in": "r²SCAN", "starting_structure": "a measured one from the Crystallography Open Database"}, "ground_state": {"method": "r²SCAN", "program": "dft", "energy_above_hull_meV_per_atom": 0, "magnetic_order": "none"}, "notes_on_the_results": {"notes": ["The structure was relaxed with older ones."]}, "run_times": {"this_property": ["r²SCAN DFPT Raman tensors and χ⁽²⁾ with their ground state (4 atoms, 144 k-points, further k-points of its own for the field's response): 9 s on 16 vCPUs (Intel Xeon)."]}}